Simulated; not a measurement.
{"formula": "Hg4As2O7", "space_group": "Pnma", "property": "band gap", "method": {"name": "HSE06, without phonons or spin–orbit coupling, but for the values that name the coupling", "program": "dft", "known_error": "In our tests on 150 semiconductors to which it gave 1 to 4 eV, HSE06 missed the measured gap by 0.3 eV on average, and was up to about 1 eV too narrow in ionic ones."}, "notes": ["The change that spin–orbit coupling makes to the gap is from HSE06 made self-consistent with it."], "structure": {"cell": {"a": 9.998, "b": 12.291, "c": 7.348}, "sites": [["Hg", "8d", 0.0087, 0.0969, 0.0593], ["Hg", "8d", 0.106, 0.0482, 0.5534], ["As", "4c", 0.241, 0.25, 0.7763], ["As", "4c", 0.3057, 0.25, 0.1833], ["O", "4c", 0.0874, 0.25, 0.8655], ["O", "4c", 0.3607, 0.25, 0.9503], ["O", "4c", 0.4583, 0.25, 0.287], ["O", "8d", 0.2262, 0.6361, 0.1558], ["O", "8d", 0.2303, 0.1311, 0.217]], "relaxed_in": "r²SCAN", "starting_structure": "a measured one from the Crystallography Open Database"}, "values": {"band_gap_eV": 2.29, "gap_type": "direct", "valence_top_at": "Γ", "conduction_bottom_at": "Γ", "least_direct_gap_eV": 2.29, "band_gap_with_spin_orbit_eV": 2.29, "least_direct_gap_with_spin_orbit_eV": 2.29}, "ground_state": {"method": "r²SCAN", "program": "dft", "energy_above_hull_meV_per_atom": 9, "band_gap_eV": 1.68, "band_gap_with_spin_orbit_eV": 1.69, "magnetic_order": "none"}, "run_times": {"this_property": ["HSE06 single point with band energies (52 atoms, 8 k-points, bands at 3 k-points): 35 s on 32 vCPUs (AMD EPYC).", "HSE06 single point (52 atoms, 8 k-points): 22 s on 32 vCPUs (AMD EPYC).", "HSE06+SOC single point (52 atoms, 8 k-points): 8.9 min on 32 vCPUs (Intel Xeon).", "Together these used 5.3 vCPU-hours."]}}